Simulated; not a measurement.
{"formula": "Cu(SO4)2", "space_group": "C2/m", "property": "magnetocrystalline anisotropy and orbital moments", "method": {"name": "r²SCAN with spin–orbit coupling, by second variation with a local stand-in for r²SCAN's exchange–correlation kernel in the spins' response", "program": "dft", "known_error": "Our tests hardly cover such a crystal, and so don't give its error."}, "notes": ["These values belong to the calculated collinear order, which may well not be the real one, and another order would have others.", "Orbital moments are means over a site's atoms, within atomic spheres, in second variation, and positive where parallel to the atom's spin.", "The finest k-mesh has 576 points, with 154 empty bands and a smearing of 0.05 eV.", "The anisotropy is for 0 K, and includes the dipolar energy. We haven't tested the orbital moments against measurements.", "An element's sites are numbered as they come in the structure.", "The remaining notes are on the crystal's structure and ground state.", "Without a U, the gap in r²SCAN+rVV10 of a compound with moments on an open d shell can be several times too narrow.", "r²SCAN+rVV10 can choose the wrong magnetic order, or give one to a crystal that really has none."], "caution": "Some of these results are doubtful; see the notes after them.", "values": {"anisotropy_constant_MJ_per_m3": 0.099, "anisotropy_energy_meV_per_magnetic_atom": 0.085, "easy_axis": "[−0.39 0 1]", "hard_axis": "[0.72 0 1]", "direction_is_clear_of_the_known_error": null, "orbital_moments_μB": {"spins along [−0.39 0 1]": {"Cu": 0.007}, "spins along b": {"Cu": 0.044}}}, "structure": {"cell": {"a": 8.989, "b": 6.781, "c": 4.572, "beta": 83.58}, "sites": [["Cu", "2a", 0, 0, 0], ["S", "4i", 0.2032, 0, 0.3376], ["O", "4i", 0.18, 0, 0.6614], ["O", "4i", 0.3598, 0, 0.2407], ["O", "8j", 0.1161, 0.1678, 0.212]], "relaxed_in": "r²SCAN+rVV10", "starting_structure": "a calculated one from the Alexandria database"}, "ground_state": {"method": "r²SCAN+rVV10", "program": "dft", "energy_above_hull_meV_per_atom": 146, "magnetic_order": "antiferromagnetic", "kind_of_order_is_decided_in_this_method": false}, "notes_on_the_results": {"notes": ["In the calculated order, spins are parallel out to 4.57 Å, and opposed in all of the Cu–Cu pairs at 5.63 Å and in none at 6.78 Å. The real crystal's pattern can be another.", "These values may be far off, even in sign, since it is an insulator whose Cu has 4 of one spin's d orbitals, and 3 of the other's, over 80% full.", "Spin–orbit coupling is added to the collinear state by second variation. In r²SCAN the spin moments within atomic spheres are Cu ±0.36, O1 ±0.13, O2 ±0.10 μB. Without spin–orbit coupling, and on a rough k-mesh, the gap is about 0.4 eV.", "The easiest direction comes out as [−0.39 0 1]. Spins along b cost 0.085 meV per magnetic atom more, and along [0.72 0 1], the hardest, 0.088. The barrier between the first two is K = 0.099 MJ/m³. In our tests on insulators semilocal functionals have missed by as much as this K, so which direction is easiest is in some doubt.", "In meV per magnetic atom, the energy along b less that along [−0.39 0 1] is made of +0.082 from spin–orbit coupling in second variation and +0.004 from the dipolar fields of every atom's moment, an anion's too (without a sample's shape). Half the change in each element's spin–orbit energy is Cu +0.085, S +0.000, O +0.000. That splits what two elements cause together equally between them, and would add up to the first part if second order were exact.", "The remaining notes are on the crystal's structure and ground state.", "The crystal's relaxation moved far from the starting structure.", "The magnetic order is undecided, since the lowest states are too close to rank with confidence.", "The gap depends on the order: in r²SCAN+rVV10 and on the same k-points, another state, with a net moment of 1.0 μB per formula unit, has a gap that is 0.07 eV narrower."]}, "run_times": {"this_property": ["r²SCAN single point with force-theorem magnetic anisotropy, 2 runs (22 atoms, 72 k-points, spin-polarised): 49 s and 2.3 min (576-point k-mesh for the non-self-consistent bands) on 16 vCPUs (AMD EPYC).", "pymatgen, Ewald sums of magnetic dipoles: 1 s on 4 vCPUs (AMD EPYC).", "Together these used 50 vCPU-minutes."]}}